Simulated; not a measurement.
{"film": "Ni", "face": "Ni(111)", "precursor": "Ni(CH2CHCH2)2", "co_reactants": ["(CH3)3CNH2"], "about": "A calculated cycle of thermal atomic layer deposition (ALD), in growth on one face of the film itself, so it says nothing of nucleation on another material. Its values are calculated, and use a measurement only where they say so. The precursor and the process may never have been tried, and volatility wasn't calculated. * marks an adsorbed species, (g) a gas and (s) a solid. Formulas show which atoms are joined, and no multiple bonds.", "caveat": "In rev-vdW-DF2's tests of this slab with Cl, CO and an adatom, a finer k-mesh than the energies' moved an energy of adsorption by up to 0.01 eV (0.8%), a wider cell (where the site was the same) by 0.007 eV (0.4%), and more held layers by 0.01 eV (0.6%), where the percentages are of those energies' mean size. r²SCAN+rVV10 makes the clean slab a stronger magnet than rev-vdW-DF2 does (0.81 μB an atom against 0.65), and can stand apart on it: counted from CH₄ and H₂, it puts a C atom 0.48 eV higher, against at most 0.13 on the pure metals without spin.", "series": ["Thermal ALD on Ni(111) with (CH3)3CNH2, in which the metal's precursor changes", "Thermal ALD on Ni(111) from Ni(CH2CHCH2)2, in which the co-reactant changes", "Thermal ALD from Ni(CH2CHCH2)2 and (CH3)3CNH2, in which the film or its face changes"], "conditions": "Ni(CH2CHCH2)2 at 10 Pa for 2 s, then (CH3)3CNH2 at 100 Pa for 10 s, each followed by 5 s in vacuum.", "method": {"slab": "The slab was cut from the crystal at rev-vdW-DF2's lattice (a = 3.497 Å), and is 6.1 Å thick, with its lowest 50% of atoms held. It's a magnet in rev-vdW-DF2, with up to 0.7 μB on an atom, and the learned potentials that proposed its structures take no spin.", "dft": "Plane-wave PAW DFT in our DFT code. Each adsorbed fragment and each step was calculated alone on a slab about 11 to 14 Å wide. Learned potentials proposed poses and paths, and rev-vdW-DF2 gave the structures and the adsorbates' harmonic vibrations. r²SCAN+rVV10, optB88-vdW and RPBE are single points on those. optB88-vdW is close kin to rev-vdW-DF2, so their agreement shows little. RPBE has no dispersion, and can leave a molecule unbound on those structures, which acts as a false barrier to its landing, so its kinetics means little for bulky precursors.", "network": "The steps were listed by rule: the loss of each ligand, the scissions of small fragments, chosen transfers of H and of ligands, and the ways to volatile products. A step outside that list may be faster. A metal complex or silane that any of our cycles doses is taken only in the pose in which it lands, even where a step makes it on the face. Some have a form that is lower by 0.2 to about 2 eV, so such a step can be far too slow. A larger ligand breaks down only by the one or two routes that a rough search with the learned potential PET-MAD found easiest, and takes H in one order. That choice matters: for one Ru precursor, adding other cycles' carbon fragments cut the growth 7 to 600 times, and the precursor's own deposition thousands of times.", "rates": "Harmonic transition-state theory, on the adsorbates' own modes less a saddle's lowest, with those under 50 cm⁻¹ raised to that, and ideal gases with their full entropy. There's no tunnelling, and equivalent paths count once. Diffusion and a molecule's landing in its adsorbed state are assumed to have no barrier. An atom joins or leaves a solid, with no barrier, as a bare adatom. On a flat face a lone one usually lies well above the solid, so the last ligand may leave more easily at a real step or island. A metal atom can also do so with one of the face's O, as at a kink, and in a further run with one halogen. Either can give etching, which may or may not be real. Where DFT's layers of a compound film's own elements, or of Al or Zn, gather into islands, atoms also pass straight between those and the solids, which can speed etching as well as growth, though a step's values are a lone adatom's. Other atoms first have to leave theirs.", "simulation": "Our own mean-field rate equations, with 15 sites a nm² and nothing fitted to measurements, ran from the clean face for up to 100 cycles. Residues can go on building up for thousands, so even a growth that isn't marked as still changing may later fall, or stop. By-products never return, one with a metal, Si or B but no C or H leaves no faster than its vapour pressure in that functional allows (where it isn't also a reactant, and the calculated solids and 100 Pa of O2 can make it up; RPBE's is often many powers of ten above the others', and can give false etching), and the face keeps its structure. In a cycle, residues stay on top and block the face, and a solid that their chemical potentials favour is only noted. The precursor was also run by itself, on the steps that all its cycles on this face share, and once more with its metal's carbides, nitrides, oxides and phosphides free to grow and one atomic layer of the film within reach. Any carbon of its own can also become graphite, with no barrier, in a third such run, and in no other. In those three its own O, and its N except on a nitride, are crowded as its other fragments are. No other solid has a surface of its own, so the model can miss the growth of an oxide that ends a real window. The cycles ended sooner only where they repeated exactly, or were very slow to integrate. Any others are marked as still changing if their deposit varied by over 5% plus 0.005 atoms a nm² in the last 30, unless they swing. A swing's mean can depend on the time steps. Bare foreign adatoms that are under 1e-20 a site name no solid, unless the face also holds islands of them, or bare carbon chains.", "crowding": "A fragment's binding weakens as in DFT's layers of it, or of one with the same two or more atoms other than H, and steeply beyond the densest, which a small cell can make too sharp for a large ligand. Any other, and NH3, is raised by the layer's spreading pressure times its van der Waals footprint, and if it's volatile by at most its binding. Any attraction in DFT's layers is left out, unless single atoms gather into islands. A gas with a calculated vapour pressure counts as volatile above 1e-4 Pa, a sharp switch that can itself start or stop the growth. Only this cycle's own layers lend their curves, so another cycle on this face may crowd the same fragment differently. A molecule that may lie on top of the layer takes almost no room, so one that evaporates slowly can pile up past a layer. A metal complex's saddle is raised as its reactants are, and any other by the mean of its two sides. There are no hydrogen bonds between unlike species, so NH3 and H2O are hindered too much. In 5678 of our rev-vdW-DF2 calculations of a fragment or a saddle in a layer of another, made after this rule was chosen, the mean rise was 0.52 eV, and 0.80 eV by this rule, whose mean error was 0.50 eV (77% of the rises' mean size). 40% of those layers were of O, CO, Cl or F, and 75% on pure metals. A full layer can jam, since a step's products need their whole size in it, which can give a false lack of growth. Growth can be very sensitive to those sizes: making one residue 7% smaller cut one cycle's a hundredfold, and giving fragments that differ only in H their own sizes, in place of one, moved some onsets by over 200 K, in several functionals alike. The model also assumes that H crowds only H, that bare metal atoms crowd only each other, that a co-reactant's own O, N, halogen, Si, B, Al or Zn species crowd only each other (but for O beside a halide or oxide precursor), and that all the rest crowd each other. In DFT's layers those groups do crowd each other. The assumption stands in for a real layer's defects and for reactions on top of it, so the groups' amounts can add up to more than a real face holds. One further run has a single group. Where a layer was calculated in two cells, and its lone fragment binds more strongly in the wider one than in the narrower, that gain is left out, as is any smaller repulsion."}, "checks_against_measurements": ["This model missed our pass mark against published processes (70% of each outcome right, and temperatures within 50 K, better than guessing their median and 75% in order). So did an earlier version, whose cases guided its changes. It ran at its own doses, on flat faces, and is fitted to no case, but wasn't built blind to any. Growth counted, self-limited or not, at any temperature that the paper tried, unless one foreign solid stayed favoured. The figures are rev-vdW-DF2's. Its new cases are too few for a pass. Of 6 processes that grew the metal, it grew it in 3, but all of those are just old cases with one more dose. In 6 that grew an oxide or a nitride, it grew no metal, but nothing else either. For 7 precursors, its temperatures of decomposition were a mean 219 K from the published ones (42% of the absolute temperature; +162 K with its sign), or 120 K (23%; +40 K) if their carbon can become graphite, against 85 K for guessing their median. Many of the published ones are only upper bounds, and one is disputed. On the old cases, which are no test of the changes, it grew the metal in 19 of the 24 that did (RPBE in 4, and rev-vdW-DF2 in 2 if every adsorbate crowds every other), and wrongly in 3 of the 11 that didn't. It was off by 78 K (16%; +58 K) in 18 lowest reported temperatures of growth, against 47 K for guessing, and by 267 K (50%; +255 K) in 8 of decomposition, or 126 K (24%; +37 K) with graphite, against 86 K. Temperatures outside 50 to 650 °C count as those ends, and without graphite 9 of the 15 precursors didn't decompose below 650 °C. Most of the processes that grew the metal burn the ligands of Ru, Rh or Ir, and none confirms the model's growth from a chloride, or of a silicide or an aluminide.", "The model also missed our pass mark on published processes for Co, Cu, Ni, Pt, W and four nitrides, with no silicide or aluminide among them. They were listed beforehand, but the model was then changed after runs on closely related cycles, and a few weren't calculated. In rev-vdW-DF2 it grew the metal in 13 of 15 that did (7 if every adsorbate crowds every other, and 4 in RPBE), though two of those were only a Cu precursor's own decomposition. The count stayed at 13 until more of nitrogen's steps were added, which made it 14, but that came after these results had been seen, so the gain is no test. It grew the metal in just 2 of 12 more that had been set aside as poorer tests. It grew a conducting nitride in 2 of 10 that did, and only from 450 °C. Of 28 that gave an oxide, another nitride or nothing, it wrongly grew the conductor in 11 (4 with that crowding), and nothing in 14. With O₂ or O₃ as the only co-reactant, all 12 processes of Co, Cu, Ni and W really gave oxides, but it gave the metal in 7. It was off by a mean 122 K (23% of the absolute temperature; +89 K with its sign) in 11 lowest reported temperatures of growth, most of all on the nitrides, against 79 K for guessing their median. In 11 temperatures of decomposition, many only bounds and none on Cu or Ni, it was off by 264 K (51%; +264 K), or 135 K (26%; +84 K) with graphite, against 66 K. Those figures count as 650 °C the 2 that didn't grow below that, and the 7 that didn't decompose (1 with graphite).", "Against the tabulated enthalpies of 26 whole reactions of 12 precursors (halides, carbonyls and RuO₄), for each molecule of precursor, the mean absolute error was 1.57 eV (47% of the mean size) in rev-vdW-DF2, 1.59 (47%) in r²SCAN+rVV10, 1.94 (57%) in optB88-vdW and 1.76 (52%) in RPBE. Every one was too far uphill in every method, so the methods' spread doesn't show this error. VASP repeated three of them in all but RPBE, and was a further 0.05 to 0.36 eV uphill (2% to 13% of the error). In rev-vdW-DF2, 93 differences between them of over 0.3 eV (5.1 on average) were 15% off, and 95% had the right sign. So rev-vdW-DF2 missed our pass mark (0.5 eV and 15%). For 3 that burn two precursors' ligands, the mean absolute error was 5.53 eV (8.9% of the mean size) in rev-vdW-DF2, 4.46 (7.1%) in r²SCAN+rVV10, 5.67 (9.1%) in optB88-vdW and 4.88 (7.8%) in RPBE. So rev-vdW-DF2 missed our pass mark (the same).", "Against 15 barriers of small molecules on Ru, Rh, Ir and NiAl, derived from measurements (three are those of functionals that match molecular beams, one of them RPBE), the mean absolute error was 0.41 eV (46% of the mean size) in rev-vdW-DF2, 0.50 (55%) in r²SCAN+rVV10, 0.35 (39%) in optB88-vdW and 0.16 (18%) in RPBE. On average rev-vdW-DF2 put the 7 from the gas 0.56 eV (77%) too low, the 5 splittings on the surface 0.29 eV (31%) too low and the 3 recombinations 0.28 eV (22%) too high. In rev-vdW-DF2, 29 differences between them of over 0.2 eV (0.87 on average) were 58% off, and 86% had the right sign. So rev-vdW-DF2 missed our pass mark (0.2 eV and 25%, with differences under 50% off and 85% right in sign). RPBE met it. Trends between faces are barely tested. No measured case had a halogen, a precursor or a large ligand, or was on Mo or a silicide.", "Against 9 binding energies of H, O and small molecules on Ru, Rh and Ir, derived from measurements, the mean absolute error was 0.33 eV (29% of the mean size) in rev-vdW-DF2, 0.49 (43%) in r²SCAN+rVV10, 0.33 (29%) in optB88-vdW and 0.29 (25%) in RPBE. In rev-vdW-DF2, all of them were too strong. RPBE's error is mostly that of NH₃ and two alkanes, which it binds too weakly or not at all. In rev-vdW-DF2, 7 differences between them of over 0.2 eV (0.61 on average) were 25% off, and 100% had the right sign. So rev-vdW-DF2 missed our pass mark (0.2 eV and 25%, with differences under 50% off and 85% right in sign). Trends between faces are barely tested. No measured case had a halogen, a precursor or a large ligand, or was on Mo or a compound."], "this_network": {"fragments": 68, "steps": {"with a saddle": 109}, "layers": 12}, "how_steps_are_given": "Each functional's list is the reaction energy and the barrier (electronic, in eV), and log10 of the rate constant per second at 200, 300 and 400 °C. All are for the bare face, and count from reactants that lie apart, so crowding changes them. A rate is the constant times each reactant's coverage, and a landing's is for one site at its dose's pressure. The bonds and the prefactor are rev-vdW-DF2's, and the prefactor goes with the electronic barrier at 300 °C. The lists of fastest steps rank only scissions, chosen transfers and desorption, and not additions or most other reverse steps, which may be faster.", "cycle": {"simulation": "rev-vdW-DF2's at 300 °C", "outcome": "unlimited growth, with solid C favoured", "its last cycle's balance for each Ni atom, to two figures, without traces but with side reactions, which an endless supply of gas can make huge": "Ni(CH2CHCH2)2(g) → Ni(s) + 3 C2H2(g) + 2 H2(g)", "route": "One closed route along that cycle's net flows, for one unit of Ni. Others run beside it, so its net reaction needn't be the balance. On balance this route takes up no (CH3)3CNH2.", "net": {"reaction": "Ni(CH2CHCH2)2(g) → Ni(s) + 3 C2H2(g) + 2 H2(g)", "electronic energy, and free energy at 200, 300 and 400 °C with each gas at 1 bar, in eV": {"rev-vdW-DF2": [6.2, 2.86, 2.29, 1.71], "r²SCAN+rVV10": [6.66, 3.32, 2.75, 2.17], "optB88-vdW": [6.02, 2.68, 2.11, 1.53], "RPBE": [5.85, 2.51, 1.94, 1.36]}, "agreement": "The functionals agree on the sign at 300 °C, where they differ by up to 0.81 eV, or 36% of its mean size.", "by_other_methods": {"about": "Enthalpy at 298 K, partly from measurement. The gases and the solid's free atoms are in each method, in Gaussians, with rev-vdW-DF2's vibrations. The atoms condense by their elements' measured enthalpies of sublimation (CRC Handbook, 2000), and a compound forms from its elements in rev-vdW-DF2. It has no spin–orbit coupling, whose lowering of a heavy atom would put deposition further downhill. No rate or simulation uses it. Against the tabulated enthalpies of 12 reductions of gaseous halides and oxides by H₂, the mean absolute error was 0.46 eV (20% of the mean size) in ωB97M-V, 0.55 (23%) in ωB97M(2) and 0.35 (15%) in CCSD(T). So ωB97M-V missed our pass mark (0.5 eV and 15%). On the 26 reactions by which the slabs' methods were checked, the mean absolute error was 0.72 eV (21% of the mean size) in ωB97M-V, 0.85 (25%) in ωB97M(2) and 0.32 (9.4%) in CCSD(T). On the 3 that burn ligands, the mean absolute error was 1.68 eV (2.7% of the mean size) in ωB97M-V, 1.68 (2.7%) in ωB97M(2) and 0.32 (2.1%) in CCSD(T) (on the 1 that gave a value). No scored case had Rh or Ir. The double hybrid ωB97M(2) can break down on Ni and Co complexes: it gives 4.0 eV for Ni(CO)4 → Ni + 4 CO, over twice CCSD(T)'s 1.9. No scored case had Co.", "enthalpy_at_25_°C_eV": {"CCSD(T)": 5.37, "ωB97M-V": 4.76, "ωB97M(2)": 6.44}}}, "doses": [{"dose": "Ni(CH2CHCH2)2", "sum": "Ni(CH2CHCH2)2(g) + 2 CCC* → Ni(s) + 2 CH2C(C)C* + 2 C2H2(g) + H2(g)", "steps": [{"step": "Ni(CH2CHCH2)2(g) → Ni(CH2CHCH2)2*", "rev-vdW-DF2": [-2.07, 0.0, 3.8, 3.8, 3.8], "r²SCAN+rVV10": [-2.34, 0.0, 3.8, 3.8, 3.8], "optB88-vdW": [-1.94, 0.0, 3.8, 3.8, 3.8], "RPBE": [-0.03, 0.0, -0.3, -0.4, -0.4]}, {"step": "Ni(CH2CHCH2)2* → Ni(CH2CHCH2)(CH2CHCH)* + H*", "rev-vdW-DF2": [-0.48, 0.53, 8.9, 9.7, 10.3], "r²SCAN+rVV10": [-0.52, 0.54, 8.9, 9.7, 10.3], "optB88-vdW": [-0.47, 0.57, 8.6, 9.4, 10.0], "RPBE": [-0.61, 0.6, 8.2, 9.2, 9.8], "bonds_at_the_saddle": "C–H 1.74 Å", "log10_prefactor": 14.4}, {"step": "Ni(CH2CHCH2)(CH2CHCH)* → Ni(CH2CHCH2)* + CH2CHCH*", "rev-vdW-DF2": [0.31, 0.48, 7.5, 8.3, 8.9], "r²SCAN+rVV10": [0.43, 0.43, 8.3, 8.9, 9.4], "optB88-vdW": [0.3, 0.52, 7.1, 7.9, 8.6], "RPBE": [0.16, 0.76, 4.6, 5.9, 6.8], "bonds_at_the_saddle": "Ni–C 3.12 Å", "log10_prefactor": 12.5}, {"step": "Ni(CH2CHCH2)* → Ni* + CH2CHCH2*", "rev-vdW-DF2": [0.11, 0.42, 7.8, 8.5, 9.0], "r²SCAN+rVV10": [-0.05, 0.32, 8.9, 9.4, 9.8], "optB88-vdW": [0.26, 0.46, 7.4, 8.1, 8.7], "RPBE": [0.72, 0.9, 2.7, 4.3, 5.4], "bonds_at_the_saddle": "Ni–C 2.65 Å", "log10_prefactor": 12.2}, {"step": "CH2CHCH2* → CH2CHCH* + H*", "rev-vdW-DF2": [0.0, 0.55, 8.3, 9.1, 9.7], "r²SCAN+rVV10": [0.01, 0.59, 7.9, 8.8, 9.4], "optB88-vdW": [0.04, 0.6, 7.8, 8.7, 9.4], "RPBE": [0.07, 0.62, 7.5, 8.5, 9.2], "bonds_at_the_saddle": "C–H 1.75 Å", "log10_prefactor": 14.0}, {"step": "CH2CHCH* → CHCHCH* + H*", "times": "2", "rev-vdW-DF2": [-0.13, 0.45, 9.5, 10.1, 10.6], "r²SCAN+rVV10": [-0.06, 0.5, 8.9, 9.7, 10.3], "optB88-vdW": [-0.11, 0.49, 9.0, 9.8, 10.3], "RPBE": [-0.05, 0.51, 8.8, 9.6, 10.2], "bonds_at_the_saddle": "C–H 1.70 Å", "log10_prefactor": 14.1}, {"step": "CHCHCH* → C2H2* + CH*", "times": "2", "rev-vdW-DF2": [-0.28, 0.75, 5.2, 6.6, 7.6], "r²SCAN+rVV10": [-0.17, 0.81, 4.7, 6.1, 7.1], "optB88-vdW": [-0.23, 0.83, 4.5, 6.0, 7.0], "RPBE": [-0.25, 0.81, 4.7, 6.1, 7.2], "bonds_at_the_saddle": "C–C 1.98 Å", "log10_prefactor": 13.2}, {"step": "CCC* + CH* → CHC(C)C*", "times": "2", "rev-vdW-DF2": [0.46, 0.99, 2.4, 4.2, 5.5], "r²SCAN+rVV10": [0.54, 0.89, 3.5, 5.1, 6.3], "optB88-vdW": [0.49, 1.06, 1.7, 3.6, 5.0], "RPBE": [0.44, 1.03, 2.0, 3.9, 5.2], "bonds_at_the_saddle": "C–C 1.94 Å", "log10_prefactor": 13.0}, {"step": "CHC(C)C* + H* → CH2C(C)C*", "times": "2", "rev-vdW-DF2": [-0.4, 0.55, 7.5, 8.6, 9.3], "r²SCAN+rVV10": [-0.41, 0.56, 7.4, 8.5, 9.2], "optB88-vdW": [-0.53, 0.56, 7.4, 8.5, 9.2], "RPBE": [-0.8, 0.56, 7.4, 8.5, 9.2], "bonds_at_the_saddle": "C–H 1.80 Å", "log10_prefactor": 13.4}, {"step": "C2H2* → C2H2(g)", "times": "2", "rev-vdW-DF2": [2.83, 2.83, -12.8, -7.6, -4.0], "r²SCAN+rVV10": [2.99, 2.99, -14.6, -9.1, -5.3], "optB88-vdW": [2.65, 2.65, -10.9, -6.1, -2.7], "RPBE": [1.99, 1.99, -3.9, -0.3, 2.2], "log10_prefactor": 17.2}, {"step": "2 H* → H2*, with no saddle by assumption", "note": "Many starts of H2* fell apart as they relaxed on the learned potential PET-MAD, so the simulation lets it split and rejoin with no saddle, beside any path that has one. DFT didn't test that.", "reaction_energy_eV": {"rev-vdW-DF2": 0.82, "r²SCAN+rVV10": 0.85, "optB88-vdW": 0.79, "RPBE": 0.76}}, {"step": "H2* → H2(g)", "rev-vdW-DF2": [0.26, 0.26, 11.8, 12.2, 12.4], "r²SCAN+rVV10": [0.35, 0.35, 10.9, 11.4, 11.7], "optB88-vdW": [0.2, 0.2, 12.5, 12.7, 12.9], "RPBE": [0.0, 0.0, 13.0, 13.1, 13.1], "log10_prefactor": 14.4}, {"step": "Ni* → Ni(s)", "reaction_energy_eV": {"rev-vdW-DF2": -1.17, "r²SCAN+rVV10": -1.26, "optB88-vdW": -1.11, "RPBE": -1.05}}]}, {"dose": "(CH3)3CNH2", "sum": "2 CH2C(C)C* → C2H2(g) + 2 CCC* + H2(g)", "steps": [{"step": "CH2C(C)C* → CHC(C)C* + H*", "times": "2", "rev-vdW-DF2": [0.4, 0.95, 4.1, 5.6, 6.7], "r²SCAN+rVV10": [0.41, 0.97, 3.9, 5.4, 6.5], "optB88-vdW": [0.53, 1.09, 2.6, 4.3, 5.6], "RPBE": [0.8, 1.36, -0.3, 2.0, 3.6], "bonds_at_the_saddle": "C–H 1.80 Å", "log10_prefactor": 13.9}, {"step": "CHC(C)C* → CCC* + CH*", "times": "2", "rev-vdW-DF2": [-0.46, 0.53, 8.1, 9.0, 9.7], "r²SCAN+rVV10": [-0.54, 0.35, 10.0, 10.6, 11.1], "optB88-vdW": [-0.49, 0.57, 7.6, 8.7, 9.4], "RPBE": [-0.44, 0.59, 7.4, 8.5, 9.3], "bonds_at_the_saddle": "C–C 1.94 Å", "log10_prefactor": 13.7}, {"step": "2 CH* → C2H2*", "rev-vdW-DF2": [-0.32, 0.75, 5.0, 6.5, 7.4], "r²SCAN+rVV10": [-0.52, 0.66, 6.0, 7.3, 8.1], "optB88-vdW": [-0.28, 0.78, 4.6, 6.1, 7.2], "RPBE": [-0.31, 0.78, 4.7, 6.2, 7.2], "bonds_at_the_saddle": "C–C 1.90 Å", "log10_prefactor": 13.0}, {"step": "C2H2* → C2H2(g)", "values": "as above"}, {"step": "2 H* → H2*, with no saddle by assumption", "values": "as above"}, {"step": "H2* → H2(g)", "values": "as above"}]}]}, "competing_reactions": {"fastest_steps_of_each_reactant_and_ligand": {"Ni(CH2CHCH2)2*": [{"step": "Ni(CH2CHCH2)2* → Ni(CH2CHCH2)* + CH2CHCH2*", "note": "Its top is the highest of several saddles.", "rev-vdW-DF2": [-0.16, 0.36, 9.3, 10.0, 10.5], "r²SCAN+rVV10": [-0.11, 0.38, 9.1, 9.8, 10.3], "optB88-vdW": [-0.21, 0.27, 10.2, 10.7, 11.1], "RPBE": [-0.51, 0.33, 9.6, 10.3, 10.7], "bonds_at_the_saddle": "Ni–C 3.30 Å", "log10_prefactor": 13.1}, {"step": "Ni(CH2CHCH2)2* → Ni(CH2CHCH2)(CH2CHCH)* + H*", "values": "as above"}, {"step": "Ni(CH2CHCH2)2* + H* → Ni(CH2CHCH2)* + CH3CHCH2*", "note": "Its top is the highest of several saddles.", "rev-vdW-DF2": [0.09, 1.1, 1.6, 3.6, 5.1], "r²SCAN+rVV10": [0.2, 1.1, 1.6, 3.7, 5.2], "optB88-vdW": [-0.09, 1.1, 1.6, 3.7, 5.2], "RPBE": [-0.59, 1.1, 1.6, 3.7, 5.2], "bonds_at_the_saddle": "Ni–C 2.07 Å, C–H 1.51 Å", "log10_prefactor": 13.4}, {"step": "Ni(CH2CHCH2)2* → Ni(CH2CHCH2)2(g)", "rev-vdW-DF2": [2.07, 2.07, -4.6, -0.7, 2.0], "r²SCAN+rVV10": [2.34, 2.34, -7.5, -3.1, 0.0], "optB88-vdW": [1.94, 1.94, -3.2, 0.5, 3.0], "RPBE": [0.03, 0.03, 13.0, 13.1, 13.1], "log10_prefactor": 17.6}], "(CH3)3CNH2*": [{"step": "(CH3)3CNH2* → (CH3)3CNH2(g)", "rev-vdW-DF2": [1.24, 1.24, 4.8, 7.0, 8.4], "r²SCAN+rVV10": [1.36, 1.36, 3.5, 5.9, 7.5], "optB88-vdW": [1.33, 1.33, 3.9, 6.2, 7.8], "RPBE": [0.2, 0.2, 13.0, 13.1, 13.1], "log10_prefactor": 17.8}, {"step": "(CH3)3CNH2* → CH3C(CH2)(CH3)NH2* + H*", "rev-vdW-DF2": [0.15, 0.78, 5.6, 6.7, 7.6], "r²SCAN+rVV10": [0.03, 0.8, 5.4, 6.6, 7.5], "optB88-vdW": [0.28, 0.89, 4.5, 5.8, 6.8], "RPBE": [0.58, 1.09, 2.3, 4.0, 5.3], "bonds_at_the_saddle": "C–H 1.57 Å", "log10_prefactor": 13.6}], "CH2CHCH2*": [{"step": "CH2CHCH2* → CH2CHCH* + H*", "values": "as above"}]}, "the_precursor_alone": {"about": "One dose and purge of the precursor on the clean face at 400 °C, in rev-vdW-DF2's simulation.", "gases_given_off_less_taken_up_per_nm2": {"C2H2(g)": 24, "H2(g)": 24, "Ni(CH2CHCH2)2(g)": -9.5}, "left_on_each_nm2": {"C2*": 4.7, "C*": 0.093}, "one_of_its_routes": "Ni(CH2CHCH2)2(g) → Ni(s) + 3 C2H2(g) + 2 H2(g)", "steps": [{"step": "Ni(CH2CHCH2)2(g) → Ni(CH2CHCH2)2*", "values": "as above"}, {"step": "Ni(CH2CHCH2)2* → Ni(CH2CHCH2)(CH2CHCH)* + H*", "values": "as above"}, {"step": "Ni(CH2CHCH2)(CH2CHCH)* → Ni(CH2CHCH2)* + CH2CHCH*", "values": "as above"}, {"step": "Ni(CH2CHCH2)* → Ni* + CH2CHCH2*", "values": "as above"}, {"step": "CH2CHCH2* → CH2CHCH* + H*", "values": "as above"}, {"step": "CH2CHCH* → CHCHCH* + H*", "times": "2", "values": "as above"}, {"step": "CHCHCH* → C2H2* + CH*", "times": "2", "values": "as above"}, {"step": "2 CH* → C2H2*", "values": "as above"}, {"step": "C2H2* → C2H2(g)", "times": "3", "values": "as above"}, {"step": "2 H* → H2*, with no saddle by assumption", "times": "2", "values": "as above"}, {"step": "H2* → H2(g)", "times": "2", "values": "as above"}, {"step": "Ni* → Ni(s)", "values": "as above"}]}, "by_thermodynamics": {"about": "Each reactant's most favourable overall reaction by itself or with the film, whatever its rate, among the calculated solids and this network's gases, by rev-vdW-DF2's free energy at 300 °C.", "Ni(CH2CHCH2)2": {"reaction": "Ni(CH2CHCH2)2(g) → Ni(s) + 7/2 C(s) + 5/2 CH4(g)", "electronic energy, and free energy at 200, 300 and 400 °C with each gas at 1 bar, in eV": {"rev-vdW-DF2": [-3.86, -4.63, -4.77, -4.91], "r²SCAN+rVV10": [-4.01, -4.77, -4.92, -5.06], "optB88-vdW": [-3.89, -4.66, -4.8, -4.94], "RPBE": [-3.27, -4.04, -4.18, -4.32]}, "agreement": "The functionals agree on the sign at 300 °C, where they differ by up to 0.74 eV, or 16% of its mean size."}, "(CH3)3CNH2": {"reaction": "(CH3)3CNH2(g) → 5/4 C(s) + 1/2 N2(g) + 11/4 CH4(g)", "electronic energy, and free energy at 200, 300 and 400 °C with each gas at 1 bar, in eV": {"rev-vdW-DF2": [-0.53, -2.19, -2.48, -2.77], "r²SCAN+rVV10": [-0.49, -2.15, -2.44, -2.73], "optB88-vdW": [-0.62, -2.29, -2.58, -2.87], "RPBE": [-0.92, -2.58, -2.88, -3.17]}, "agreement": "The functionals agree on the sign at 300 °C, where they differ by up to 0.44 eV, or 17% of its mean size."}}, "decomposition_in_the_gas": {"method": "Single points in Gaussian bases in our DFT code, on PBE0-D3(BJ) structures, for the single steps that a search with the learned potential OrbMol-v2 found likeliest. Saddles have transition-state theory's rates, and bonds that break without one a ceiling, from rejoining at every collision. The rates are for 10 Pa of the vapour in 100 Pa of N2, and are forward ones alone, so less is lost where the products rejoin. Surfaces, chains and routes of several steps aren't counted, and can be far faster. Against 5 measured rates of silanes' and aluminium alkyls' eliminations at high pressure, the rates were off by a mean factor of 18.1 in ωB97M-V, 19.8 in PBE0-D3(BJ) and 86.0 in r²SCAN-D4. As free-energy barriers, in ωB97M-V, 8 differences between them of over 0.2 eV (0.68 on average) were 29% off, and 100% had the right sign. So ωB97M-V missed our pass mark (tenfold, with differences under 50% off and 85% right in sign). No transition metal's rate was checked, nor the slowing at low pressure. These rates aren't in the simulation.", "Ni(CH2CHCH2)2": {"fastest_at_400_°C": "Ni(CH2CHCH2)2 → Ni + CH2CHCH2CH2CHCH2", "doubts": ["Some of these results are doubtful; see the notes after them."], "log10 of a ceiling on the calculated channels' forward rate per second at 200, 300 and 400 °C": {"ωB97M-V": [-9.1, -4.5, -1.2], "PBE0-D3(BJ)": [-11.0, -6.0, -2.5], "r²SCAN-D4": [-18.6, -11.8, -7.0], "ωB97M(2)": [-25.7, -17.7, -12.1], "CCSD(T)": [-18.4, -12.1, -7.7]}, "notes_on_the_results": {"doubts": ["The fastest channel, Ni(CH2CHCH2)2 → Ni + CH2CHCH2CH2CHCH2, needs a change of spin, so its real rate may be lower by many powers of ten.", "ωB97M-V's energy of Ni(CH2CHCH2)2 → Ni + CH2CHCH2CH2CHCH2 is 84 kJ/mol below CCSD(T)'s 334 (both electronic), so the main value is unsure.", "The energy of Ni(CH2CHCH2)2 → Ni + CH2CHCH2CH2CHCH2 by ωB97M(2) lies 66 kJ/mol outside the other functionals' 250 to 357 (all electronic). Either side may be wrong."]}}, "(CH3)3CNH2": {"fastest_at_400_°C": "(CH3)3CNH2 → CH3C(CH3)NH2 + CH3", "log10 of a ceiling on the calculated channels' forward rate per second at 200, 300 and 400 °C": {"ωB97M-V": [-17.9, -11.6, -7.0], "PBE0-D3(BJ)": [-16.1, -9.9, -5.6], "r²SCAN-D4": [-13.8, -7.9, -3.9], "ωB97M(2)": [-18.6, -12.3, -7.6], "CCSD(T)": [-18.3, -11.8, -7.1]}}}}, "simulated_growth": {"about": "Simulated every 25 °C. Growth is the metal's atoms a nm² in the last cycle, and counts from 0.15. It's unlimited, as in chemical vapour deposition, if it's over 30 or if a dose of the precursor by itself still deposits over a quarter as much after 200 to 1,900 s of it, on the shared steps, which lack any traps or routes that this cycle's add. That deposit may then still be changing, by tenfold or more. What one reactant deposits otherwise is named at about that share, and etching is a net loss of the metal. Such rates assume an endless supply of gas. Self-limited growth needn't be saturated, since the cycle may clear the residues that stop a reactant by itself. A window is where growth is self-limited, the metal's share of the deposit is within 9 at.% of the film's, the precursor doesn't go on depositing with its residues, and no foreign solid is named. One is named only if it's favoured at the end of every dose (in unlimited growth, of the precursor's), among the elements and the incomplete set of compounds, nearly all binary, that were calculated. The face also has to hold over one atom a nm² of each of its foreign elements, even if only in whole ligands, so a solid may be favoured within a window too. Of several, the one that gains most for each of its atoms is named, though another may be more stable. All four functionals put every checked deposition from a halide, a carbonyl or RuO4 too far uphill, by about half of its enthalpy's mean size, so a lack of growth, or etching, may be false even where they agree.", "doubt": "The precursor's carbon has no sink in the model's main runs, so any that stays shuts the face, and limits the growth by assumption. A lack of deposition by the precursor alone, or a window's upper end, is therefore no sign that it's stable. In the other limit, if its carbon can also become graphite with no barrier, which may be too easy, the precursor alone first goes on depositing at 150 °C in rev-vdW-DF2. Only bare C atoms and chains become graphite, so any other fragments can jam the face, and delay that by over 100 K.", "rev-vdW-DF2": {"outcomes": {"50 to 275 °C": "no growth of Ni, with solid C favoured", "300 to 400 °C": "unlimited growth, with solid C favoured", "425 to 475 °C": "unlimited growth, with solid C favoured; the precursor by itself deposits more if its residues can form Ni3C (which is unstable to its elements at 300 °C, and so stands for an impure film)", "500 to 650 °C": "unlimited growth, with solid C favoured"}, "°C": [100, 150, 200, 250, 300, 350, 400], "Ni in a cycle": [0, 0, 0, 0.013, 0.15, 0.31, 0.43], "Ni from the precursor alone, with no sink for its carbon": [0, 0.011, 0.11, 0.49, 1.3, 3.2, 7.0], "Ni from the precursor alone, if its residues can form solids, and its carbon graphite, with no barrier": [0, 0.76, 9.8, 160, 1800, 14000, 76000], "C left in broken ligands by its first dose": [10, 11, 9.6, 9.5, 9.5, 9.5, 9.5], "at_275_°C_where_the_cycles_give_no_growth": {"left_on_each_nm2": {"CH2C(C)C*": 3.6, "CCC*": 1.5}, "most_limiting_step": "C2H2* → C2H2(g), in the dose and purge of (CH3)3CNH2. Its barrier on the bare face is 2.83 eV. Made ten times faster both ways, it raises the growth a few cycles later from 0.059 to 0.48, the most of 13 tried that pile up no residue. Over the last 20 of 200 more cycles the mean growth is 0.48 with that haste, and 0.059 without."}}, "r²SCAN+rVV10": {"outcomes": {"50 to 275 °C": "no growth of Ni, with solid C favoured", "300 to 650 °C": "unlimited growth, with solid C favoured"}, "°C": [100, 150, 200, 250, 300, 350, 400], "Ni in a cycle": [0, 0.0053, 0, 0.014, 0.27, 1.0, 1.5], "Ni from the precursor alone, with no sink for its carbon": [0, 0, 0.0081, 0.043, 0.26, 1.2, 2.2], "Ni from the precursor alone, if its residues can form solids, and its carbon graphite, with no barrier": [0, 0.62, 8.5, 140, 1700, 13000, 74000], "C left in broken ligands by its first dose": [10, 11, 9.7, 9.5, 9.5, 9.5, 9.5], "at_275_°C_where_the_cycles_give_no_growth": {"left_on_each_nm2": {"CH2C(C)C*": 2.5, "CH3C(C)C*": 0.96, "C2*": 0.85, "CCC*": 0.5}, "most_limiting_step": "C2H2* → C2H2(g), in the dose and purge of (CH3)3CNH2. Its barrier on the bare face is 2.99 eV. Made ten times faster both ways, it raises the growth a few cycles later from 0.071 to 0.58, the most of 10 tried that pile up no residue. Over the last 20 of 200 more cycles the mean growth is 0.58 with that haste, and 0.071 without."}}, "optB88-vdW": {"outcomes": {"50 to 350 °C": "no growth of Ni, with solid C favoured", "375 to 650 °C": "unlimited growth, with solid C favoured"}, "°C": [100, 150, 200, 250, 300, 350, 400], "Ni in a cycle": [0.0069, 0, 0, 0.029, 0.085, 0.14, 0.24], "Ni from the precursor alone, with no sink for its carbon": [0, 0.051, 0.25, 2.0, 14, 46, 75], "Ni from the precursor alone, if its residues can form solids, and its carbon graphite, with no barrier": [0.0069, 0.29, 5.3, 67, 790, 6300, 36000], "still_changing_in_the_last_cycle": "125 °C", "C left in broken ligands by its first dose": [13, 11, 9.5, 9.5, 9.5, 9.5, 9.5], "at_350_°C_where_the_cycles_give_no_growth": {"left_on_each_nm2": {"CCC*": 4.7}, "most_limiting_step": "C2H2* → C2H2(g), in the dose and purge of Ni(CH2CHCH2)2. Its barrier on the bare face is 2.65 eV. Made ten times faster both ways, it raises the growth a few cycles later from 0.14 to 11, the most of 16 tried that pile up no residue. Over the last 20 of 200 more cycles the mean growth is 11 with that haste, and 0.14 without."}}, "RPBE": {"outcomes": {"50 to 100 °C": "no growth of Ni", "125 to 650 °C": "no growth of Ni, with solid C favoured"}, "°C": [100, 150, 200, 250, 300, 350, 400], "Ni in a cycle": [0, 0, 0, 0, 0.0069, 0.012, 0.02], "Ni from the precursor alone, with no sink for its carbon": [0, 0, 0, 0, 0.0069, 0.012, 0.02], "Ni from the precursor alone, if its residues can form solids, and its carbon graphite, with no barrier": [0, 0, 0.0061, 0.011, 0.019, 0.031, 0.047], "C left in broken ligands by its first dose": [0.0079, 0.019, 0.036, 0.067, 0.11, 0.18, 0.27], "at_400_°C_where_the_cycles_give_no_growth": {"left_on_each_nm2": {"C2*": 1.4, "CCC*": 1.1, "C*": 0.061}, "most_limiting_step": "Ni(CH2CHCH2)2* → Ni(CH2CHCH2)* + CH2CHCH2*, in the dose and purge of Ni(CH2CHCH2)2. Its barrier on the bare face is 0.33 eV. Made ten times faster both ways, it raises the growth a few cycles later from 0.02 to 0.17, the most of 10 tried that pile up no residue. Over the last 20 of 200 more cycles the mean growth is 0.17 with that haste, and 0.02 without."}}, "rev-vdW-DF2, if every adsorbate crowds every other": {"50 to 250 °C": "no growth of Ni, with solid C favoured", "275 to 650 °C": "unlimited growth, with solid C favoured"}}, "one_simulated_cycle": {"about": "Cycle 73 of rev-vdW-DF2's simulation at 300 °C, on each nm². Only the largest amounts are given.", "doses": [{"dose": "Ni(CH2CHCH2)2", "gases_given_off_less_taken_up": {"C2H2(g)": 0.17, "Ni(CH2CHCH2)2(g)": -0.15, "H2(g)": 0.15}, "left_after_its_purge": {"CCC*": 2.6, "CH2C(C)C*": 2.2}}, {"dose": "(CH3)3CNH2", "gases_given_off_less_taken_up": {"C2H2(g)": 0.28, "H2(g)": 0.16}, "left_after_its_purge": {"CCC*": 3.0, "CH2C(C)C*": 1.8}}]}, "simulated_window_up_to_400_°C": {"rev-vdW-DF2": "none", "r²SCAN+rVV10": "none", "optB88-vdW": "none", "RPBE": "none", "agreement": "No functional has one.", "rev-vdW-DF2, if every adsorbate crowds every other": "none"}}